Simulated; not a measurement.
{"formula": "Cr4Mn2Al3C3", "space_group": "C2/c", "property": "orbital make-up of the electronic states", "method": {"name": "r²SCAN, with Löwdin's projections of the states", "program": "our DFT code", "known_error": "In our tests on 61 crystals, our DFT code and VASP agreed within 0.05 eV on a centre and 1 point on a share nine times in ten, but another choice of orbitals often changes a share by 10 to 60% of itself, and typically moves a centre by 0.1 eV, or by 0.3 for an early metal's d and 0.7 for a metal's p."}, "notes": ["Our DFT code projects the states on free atoms' orbitals, made orthogonal by Löwdin's method, and our own script averages over energy, so counts and shares are approximate.", "A shell's centre is the mean energy of the middle 80% of its filled states, over all its element's atoms, and its marks are the means around their 10% and 90% points. Its count includes its share of the bonds, so a formally empty shell has one too.", "Energies are from the Fermi level, and states are counted down to −12 eV, or −17 for Cr 3d, Al 3p and C 2p. A shell may have gaps between its marks, so its centre is a mean and needn't be a level. Weight in a distant band can pull a mark far out, and the centre too.", "Densities of states are of both spins, and are converged to about 5%, except beside narrow peaks and in dips. Those at the Fermi level are averaged over about 0.1 eV, so beside a steep edge they take in its tail.", "The rest of the states lies in shells that aren't named, such as most elements' outer s, or in no orbital, as between the atoms. Most metals' empty p shells aren't projected on, so their neighbours' counts and shares take in part of that weight.", "The remaining notes are on the crystal's structure and ground state.", "r²SCAN puts the magnetic metals Cr, Fe and Co too low in energy beside many of their compounds, so one that has been made can seem unstable, most of all where that element is among its competing phases.", "r²SCAN can give a metal moments that are too large, or that the real one lacks, and can choose the wrong order."], "structure": {"cell": {"a": 8.586, "b": 4.982, "c": 13.114, "beta": 102.69}, "sites": [["Cr", "8f", 0.1111, 0.0866, 0.0842], ["Cr", "8f", 0.2238, 0.0822, 0.4159], ["Mn", "8f", 0.0518, 0.4174, 0.9079], ["Al", "4e", 0, 0.9248, 0.25], ["Al", "8f", 0.1708, 0.4129, 0.2501], ["C", "4c", 0.25, 0.25, 0], ["C", "8f", 0.083, 0.2508, 0.5]], "relaxed_in": "r²SCAN", "starting_structure": "a calculated one from the Open Quantum Materials Database"}, "values": {"filled_shells": {"Cr 3d": {"electrons_per_atom": 5.1, "centre_eV": -2.52, "lower_mark_eV": -6.3, "upper_mark_eV": -0.5}, "Mn 3d": {"electrons_per_atom": 5.7, "centre_eV": -2.82, "lower_mark_eV": -5.3, "upper_mark_eV": -0.7}, "Al 3p": {"electrons_per_atom": 2.3, "centre_eV": -3.85, "lower_mark_eV": -7.8, "upper_mark_eV": -1.4}, "C 2p": {"electrons_per_atom": 3.3, "centre_eV": -4.69, "lower_mark_eV": -6.5, "upper_mark_eV": -2.1}}, "states_at_the_fermi_level_per_eV_per_atom": 0.28, "mean_states_per_eV_per_atom_in_ranges_from_the_fermi_level": {"−1.5 to 0 eV": 0.63, "−0.3 to 0 eV": 0.43, "0 to 0.3 eV": 0.43, "0 to 1.5 eV": 0.56}, "shares_at_the_fermi_level_percent": {"Cr 3d": 52, "Mn 3d": 26, "Al 3p": 11, "C 2p": 7, "the rest": 5}, "states_at_the_fermi_level_per_eV_per_atom_of_its_element": {"Cr 3d": 0.43, "Mn 3d": 0.43, "Al 3p": 0.12, "C 2p": 0.079}}, "ground_state": {"method": "r²SCAN", "program": "our DFT code", "energy_above_hull_meV_per_atom": 8, "magnetic_order": "antiferromagnetic"}, "notes_on_the_results": {"notes": ["Within 1.5 eV of the Fermi level the density of states, per eV and atom and averaged over about 0.1 eV, is highest (0.92) at +1.45 eV. Within 1.5 eV of the Fermi level it is lowest (0.26) at +0.45 eV."]}, "run_times": {"this_property": ["Our DFT code, r²SCAN single point with density of states (24 atoms, 9×9×9 k-mesh, 16×16×16 k-mesh for the density of states, spin-polarised): 16 min on 16 vCPUs (AMD EPYC)."]}}